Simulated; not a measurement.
{"formula": "YOs2", "space_group": "P6_3/mmc", "property": "relaxed structure and ground state", "method": {"name": "r²SCANh", "program": "dft", "in_general": "The crystal is relaxed with density functional theory in a plane-wave PAW code, using r²SCANh, a hybrid of r²SCAN with a tenth of exact exchange, with spin. DFT starts from a learned potential's guess (PET-MAD or PET-OMat) where that lies near the starting structure, and from the starting structure too where the guess goes far. A few collinear magnetic orders are tried wherever a moment survives, and the relaxation keeps the starting symmetry unless such an order lowers it. All this is at 0 K, for perfectly ordered crystals, without zero-point energy, spin–orbit coupling, a Hubbard U or long-range dispersion forces. Here r²SCAN relaxes each crystal first and searches its magnetic orders. r²SCANh then relaxes it again on a coarser k-mesh, and its energy is corrected to the usual mesh by the change that r²SCAN shows between the two. That leaves an error of about 2 meV per atom in an insulator, and up to 20 in a metal. Where both functionals give a crystal no moments and a gap of over 0.15 eV, and r²SCAN shows that the coarser mesh displaces its structure, that is corrected in the same way."}, "notes": ["r²SCANh began from r²SCAN's result, and ran on a coarser k-mesh. Its energy is corrected to the usual mesh by the change that r²SCAN shows between the two, which in a metal leaves it uncertain by 5 to 20 meV per atom."], "values": {"volume_Å3_per_atom": 17.77, "density_g_per_cm3": 14.62, "formation_energy_eV_per_atom": -0.319, "band_gap_eV": 0.0, "magnetic_order": "ferromagnetic", "net_spin_moment_μB_per_formula_unit": 0.47, "largest_atomic_spin_moment_μB": 0.26}, "structure": {"cell": {"a": 5.259, "c": 8.904}, "sites": [["Y", "4f", "1/3", "2/3", 0.0657], ["Os", "2a", 0, 0, 0], ["Os", "6h", 0.8284, 0.6568, 0.25]], "relaxed_in": "r²SCANh", "starting_structure": "a calculated one from the Materials Project", "before_relaxation": {"space_group": "P6_3/mmc", "cell": {"a": 5.278, "c": 8.931}, "sites": [["Y", "4f", "1/3", "2/3", 0.0657], ["Os", "2a", 0, 0, 0], ["Os", "6h", 0.8288, 0.6576, 0.25]]}}, "notes_on_the_results": {"notes": ["Relaxed YOs₂: space group P6_3/mmc, 12 atoms in the primitive cell, 17.77 Å³ per atom, 14.62 g/cm³", "Neighbours: Y has 12 Os (3 at 3.09, 6 at 3.10 and 3 at 3.17 Å) and 4 Y (3 at 3.25 and 1 at 3.28 Å). Os1 has 6 Os at 2.72 Å and 6 Y at 3.09 Å [icosahedron]. Os2 has 6 Os (2 at 2.55, 2 at 2.71 and 2 at 2.72 Å) and 6 Y (4 at 3.10 and 2 at 3.17 Å) [icosahedron].", "Formation energy: −0.319 eV per atom, from hcp Y (space group P6_3/mmc, ferromagnetic in the lowest state that our search found in r²SCANh, unlike the real metal; the moments lower it by about 75 meV per atom) and hcp Os (space group P6_3/mmc).", "Magnetism: ferromagnetic, with a net moment of 0.47 μB per formula unit (μ₀M = 0.103 T). The moments within atomic spheres, whose radii are about 0.4 of each atom's shortest bond and so grow with it, are Os1 0.16, Os2 0.26 μB. r²SCAN gives smaller moments or none. These came from a start with parallel high spins in r²SCANh, which ended 4 meV per atom below its run from r²SCAN's state, before any atom moved. Opposed spins of that size weren't tried, so they may lie lower.", "r²SCAN had relaxed the crystal to 17.87 Å³ per atom.", "Band gap (r²SCANh): none, so it is a metal."]}, "run_times": {"this_calculation": ["r²SCAN single point, 18 runs (12 atoms): from 8 s (75 k-points, spin-polarised) to 38 s (196 k-points, spin-polarised, light settings) on 4 vCPUs, summing to 5.8 min.", "r²SCAN single point, 7 runs (spin-polarised): from 10 s (12 atoms, 196 k-points, light settings) to 28 s (24 atoms, 96 k-points, light settings) on 16 vCPUs, summing to 2.4 min.", "r²SCAN relaxation, 2 runs (12 atoms, 245 k-points, spin-polarised, 6 steps): 18 s each on 16 vCPUs (AMD EPYC).", "r²SCANh single point, 3 runs (12 atoms, 75 k-points): from 30 s to 3.2 min (spin-polarised) on 16 vCPUs, summing to 5.5 min.", "r²SCANh relaxation, 2 runs (12 atoms, 75 k-points, 5 steps): 2.4 min and 4.5 min (spin-polarised) on 16 vCPUs (AMD EPYC).", "Together these used 4.5 vCPU-hours."]}}